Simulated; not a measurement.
{"formula": "BiCuW2O8", "space_group": "P-1", "property": "point defect", "of": {"defect": "Nb on W's site"}, "method": {"name": "HSE06 supercell at one k-point, with the atoms held where r²SCAN left them after a search in PBEsol, and corrected for its size", "program": "VASP 6.6.1, with our DFT code for the band gap and the permittivities, and pydefect 0.10.1 for the correction", "known_error": "Only two deep acceptors' levels were checked, which were 0.06 and 0.13 eV deeper than measured; it binds localised holes less deeply than our study in r²SCAN, by up to 2 eV in the widest gaps."}, "notes": ["Charges from +1 to −1 were calculated, in a supercell of 60 atoms whose images lie 9.5 Å apart. There, at one mean-value k-point, away from Γ, VASP relaxed twelve defect structures with PBEsol, and then, with r²SCAN, the best at each charge that the defect held. A relaxation stops, often at its first step in the second functional, once it is predicted to gain under 4 meV more in the first or 8 meV in the second, and that gain is counted. One that runs out of steps may have up to 50 meV left. The size correction (after Kumagai and Oba) uses a static permittivity of 20 to 78 by axis. Of two sites it is on the one that is lowest at a charge of −1, by 0.00 eV in PBEsol. Its other charges were started only there, and on another site its levels may differ.", "Where Nb has a partly filled d or f shell, its levels are less sure, since its structures and spins come from semilocal functionals, and a hybrid too can misplace such a shell.", "Only the nearest neighbours are listed, so longer bonds may be left out.", "The remaining notes are on the crystal's structure and ground state.", "A measured crystal that otherwise matches it is reported with a distortion to a lower symmetry, which the calculated one lacks.", "r²SCAN binds monovalent Cu in oxides too weakly against divalent Cu and the metal, by about 0.1 eV for each Cu atom in our test against measurement. So it makes Cu₂O unstable against CuO and Cu, though the real one is stable.", "r²SCAN puts Cu's and Ag's filled d levels too high, so such a compound's gap is typically 0.8 to 1.5 eV too narrow, and can close.", "With spin–orbit coupling a gap in r²SCAN is usually too narrow, so it needn't be nearer the real one than the gap without."], "caution": "Some of these results are doubtful; see the notes after them.", "values": {"host_band_gap_eV": 2.35, "stable_charges": [0, -1], "further_charges_may_be_stable": true, "transition_levels": [{"charges": "0/-1", "above_valence_band_eV": 0.62, "below_conduction_band_eV": 1.73}]}, "structure": {"cell": {"a": 5.01, "b": 6.052, "c": 6.161, "alpha": 109.45, "beta": 92.08, "gamma": 112.49}, "sites": [["Bi", "1a", 0, 0, 0], ["Cu", "1f", 0.5, 0, 0.5], ["W", "2i", 0.2443, 0.4767, 0.6667], ["O", "2i", 0.003, 0.254, 0.7759], ["O", "2i", 0.032, 0.6899, 0.6623], ["O", "2i", 0.4608, 0.2968, 0.5227], ["O", "2i", 0.4965, 0.7255, 0.9244]], "relaxed_in": "r²SCAN", "starting_structure": "a measured one from the Crystallography Open Database"}, "ground_state": {"method": "r²SCAN", "program": "our DFT code", "energy_above_hull_meV_per_atom": 28, "magnetic_order": "none"}, "notes_on_the_results": {"notes": ["VASP then ran HSE06 on two of the defect's structures and on the perfect cell, with the atoms held. Those are the states that were stable in r²SCAN or might become so, with any other spin that lay lowest in PBEsol but that neither of the two could hold, and the hybrid hasn't tested any other charge. The valence-band top is the perfect cell's highest level, moved by r²SCAN's step from its k-point to the true top, and the gap of 2.3 eV is HSE06's by our DFT code. These values leave out spin–orbit coupling, which narrows the ground state's gap by 0.41 eV.", "As the Fermi level rises through the gap, the defect's charge goes from 0 to −1. (0/−1) lies 0.62 eV above the valence-band top and 1.73 eV below the conduction-band bottom. No positive state was found to be stable in the gap (but no starting structure put a second hole into the first one's distortion).", "Counting from the valence-band top, the study from r²SCAN's energies, in the same gap, has (0/−1) at 0.54 eV. That study's energy at a charge of 0 isn't plain r²SCAN's, whose self-interaction tends to spread a carrier. The trapped hole's energy is taken from its orbital, as calculated in the same structure without that carrier.", "At a charge of −1, it has 5 O at 1.87 to 2.20 Å, where W had 5 O at 1.77 to 2.10 Å. At a charge of 0, with one unpaired electron and 72% of the atoms' spin on one Cu, it has 5 O at 1.85 to 2.18 Å, where W had 5 O at 1.77 to 2.10 Å.", "At a charge of 0, HSE06 leaves a force of 1.3 eV/Å, net of any in the perfect cell, on an atom, so that state might gain up to some tenths of an eV by relaxing. With self-interaction taken out, the study in r²SCAN traps a hole 0.54 eV from the valence-band top, at a charge of 0. Methods can differ by half an eV or more on such a carrier, even on one structure.", "The remaining notes are on the crystal's structure and ground state.", "The crystal's relaxation began in space group P1 with 12 atoms in the primitive cell, and ended within 0.03 Å of the higher symmetry of space group P-1."]}, "run_times": {"this_property": ["Our DFT code, r²SCAN single point (12 atoms, 64 k-points): 11 s on 4 vCPUs (AMD EPYC).", "Our DFT code, r²SCAN single point (12 atoms, 240 k-points): 10 s on 16 vCPUs (AMD EPYC).", "Our DFT code, HSE06 single point with band energies (12 atoms, 120 k-points, bands at 5 k-points): 4.8 min on 16 vCPUs (AMD EPYC).", "Our DFT code, r²SCAN single point with band energies (12 atoms, 120 k-points, bands at 4 k-points): 25 s on 4 vCPUs (AMD EPYC).", "Our DFT code, r²SCAN DFPT Γ-point phonons, permittivity and Born charges with their ground state (12 atoms, 150 k-points, further k-points of its own for the field's response): 81 s on 16 vCPUs (AMD EPYC).", "pydefect, finite-size charge corrections, 23 runs: 2 to 4 s each on 4 vCPUs, summing to 55 s.", "Its runs, timed or not, include those on the perfect crystal, and the semilocal search for the defect's structures."]}}